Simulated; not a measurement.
{"material": "YAs on CdS(000-1)", "family": "semiconductors under one contact", "design": {"semiconductor": "CdS", "face": "(000-1)", "contact": "YAs"}, "name": "YAs on CdS(000-1)", "semiconductor": "CdS", "semiconductor_face": "(000-1)", "contact": "YAs", "contact_structure": "rock salt", "contact_space_group": "Fm-3m", "spin": "none, so any magnetic order is left out", "terminating_element": null, "segregated_element": null, "method": "Periodic cells of alternating semiconductor and contact, each with two interfaces and its own orientation of the contact, which takes the strain. The learned potential PET-MAD chose each cell's endings and arrangement. Our DFT code then relaxed all but the semiconductor's middle in r²SCAN (PAW, 480 eV). A barrier joins r²SCAN's Fermi level to the bulk's HSE06 band edges through the electrostatic potential in that middle, with spin–orbit coupling in the valence edge. It is the named face's, and the interface energy is the mean of that face's and the opposite one's. The interface energy is against the bulk semiconductor and the strained contact, whose strain energy is the learned potential's, at the chemical potentials given, which are in the middle of any range that is left free, and against the pure element for any added atoms. That with no reservoir has each cell at the potentials that favour it least, of those that the two crystals allow. A relaxation has settled once its forces are under 0.12 eV/Å and the next step promises under 0.03 eV, or once they are under 0.35 eV/Å and two steps have gained under 0.03 eV.", "check_against_measurements": {"summary": "The calculated electron barriers were compared with 84 published values, for cleanly laid metals and a few silicides on 16 semiconductors, and their difference between two semiconductors under one contact was 0.42 eV off (root mean square), or 0.38 eV without two partly finished cases. Diamond, SiC, GaN and ZnO were then set aside, as their barriers had been 0.6 to 1.2 eV off in separate checks of changing the contact, and on the other eleven it was 0.30 eV off, against 0.58 eV for predicting none, with barriers that were 0.16 eV too low on average, and nearly 0.4 eV on ZnS, ZnTe and CdTe. The difference between two contacts on one III–V crystal was worse than predicting none, and so was that between two nitrides or other such compounds on Si or Ge. On Ge, counting a later comparison, six of the seven contacts that were calculated under 0.35 eV measure 0.49 to 0.60. The ordered alloys, InAs, GaSb, AlSb, AlP, BP, BAs, BeTe, CdSe, the polar faces of CdS, compound contacts on any of these but Si and Ge, hole barriers, interface energies and the effect of changing the face are unchecked.", "properties": {"electron barrier": {"bar": "missed, with an error in a change of 0.42 eV, against a bar of 0.40 and 1.50 for predicting no change, once two partly finished cases are counted", "least_change_taken_as_resolved": "0.45 eV"}}, "failed": {"a barrier's change between two contacts on one III–V crystal": "an error in a change of 0.22 eV, against a bar of 0.40 and 0.17 for predicting no change", "a barrier's change between two nitrides or other such compounds on Si or Ge": "an error in a change of 0.36 eV, against a bar of 0.40 and 0.26 for predicting no change"}}, "notes": ["on this polar face the barrier is rough, as the potential's slope in the semiconductor's middle is followed in a straight line to the face", "arsenic's chemical potential is against its layers as r²SCAN relaxed them, which lie much further apart than in grey arsenic", "every interface is clean and at 0 K; the search lets the outer 3 to 4 Å of each crystal mix, which for a reactive metal can take up most or all of the contact, as that may be only 11 Å thick", "the search is short and can miss the lowest arrangement, and the barriers have no image lowering or band bending", "the k-mesh is shifted to leave out the zone's centre, so states at a band's very edge aren't sampled; a negative barrier means that the Fermi level lies in the band, and its size is rough", "VASP supplied the band edges' small steps from the k-mesh to the true extrema, and the spin–orbit shift", "the search could add or remove outer atoms, so the element that meets the contact needn't be the one that usually ends this face"], "caution": "Some of these results are doubtful; see the notes after them.", "electron_barrier_eV": 1.06, "hole_barrier_eV": 1.1, "hse06_band_gap_eV": 2.16, "interface_energy_J_per_m2": -1.3, "interface_energy_with_no_reservoir_J_per_m2": 0.58, "values_are": "means over the cells", "cells_without_a_result": 0, "barrier_standard_error_eV": 0.14, "barrier_standard_error_is": "from the 0.14 eV by which such a contact's cells usually scatter", "chemical_potentials_against_the_elements_eV": {"Cd": -0.81, "S": -0.81, "Y": -1.83, "As": -1.83}, "cells": [{"contact_face": "(111)", "contact_strains_percent": [1.2, 1.2], "area_angstrom2": 45.2, "formula": "As12Cd21S25Y16", "electron_barrier_eV": 1.06, "hole_barrier_eV": 1.1, "interface_energy_J_per_m2": -1.3, "rough_electron_barrier_at_the_opposite_face_eV": 0.34, "k_mesh": [4, 4, 1], "largest_force_eV_per_angstrom": 0.101, "relaxation_settled": true, "thickest_mixed_layer_angstrom": 1.6, "contact_atoms": 28, "contact_atoms_over_3.6_angstrom_from_the_semiconductors": 21, "structure_from_the_learned_potential": {"lattice_angstrom": [[6.256, 3.612, 0.0], [-6.256, 3.612, 0.0], [1.606, 1.373, 43.01]], "species": ["As", "As", "As", "Y", "Y", "Y", "S", "S", "S", "Cd", "Cd", "Cd", "S", "S", "S", "Cd", "Cd", "Cd", "S", "S", "S", "Cd", "Cd", "Cd", "S", "S", "S", "Cd", "Cd", "Cd", "S", "S", "S", "Cd", "Cd", "Cd", "S", "S", "S", "Cd", "Cd", "Cd", "S", "S", "S", "Cd", "Cd", "Cd", "S", "Y", "S", "S", "S", "Y", "Y", "Y", "As", "As", "As", "Y", "Y", "Y", "As", "As", "As", "Y", "Y", "Y", "As", "As", "As", "Y", "Y", "Y"], "cartesian_positions_angstrom": [[0.011, 4.825, -14.482], [-2.074, 1.214, -14.482], [-4.159, 4.825, -14.482], [-2.073, 6.027, -12.758], [2.097, 6.027, -12.758], [0.012, 2.415, -12.758], [-6.245, 3.619, -11.433], [2.096, 3.619, -11.433], [-2.074, 3.619, -11.433], [0.004, 7.228, -8.856], [2.089, 3.617, -8.856], [-2.081, 3.617, -8.856], [-4.166, 4.821, -8.059], [4.175, 4.821, -8.06], [0.004, 4.821, -8.06], [-4.17, 4.816, -5.5], [-2.085, 1.204, -5.5], [0.0, 4.816, -5.5], [-2.085, 3.612, -4.666], [0.0, 0.0, -4.666], [2.085, 3.612, -4.666], [-2.085, 3.612, -2.112], [0.0, 0.0, -2.112], [2.085, 3.612, -2.112], [-4.17, 4.816, -1.277], [-2.085, 1.204, -1.277], [0.0, 4.816, -1.277], [-4.17, 4.816, 1.277], [-2.085, 1.204, 1.277], [0.0, 4.816, 1.277], [-2.085, 3.612, 2.112], [0.0, 0.0, 2.112], [2.085, 3.612, 2.112], [-2.085, 3.612, 4.666], [0.0, 0.0, 4.666], [2.085, 3.612, 4.666], [-4.17, 4.816, 5.5], [-2.085, 1.204, 5.5], [0.0, 4.816, 5.5], [4.146, 4.698, 8.018], [0.074, 4.788, 8.043], [2.019, 1.232, 8.065], [-2.085, 3.583, 8.647], [-0.002, 7.185, 8.961], [2.09, 3.601, 9.056], [-2.166, 3.086, 11.112], [1.93, 5.071, 11.312], [-0.438, 0.463, 11.536], [-0.45, 4.678, 12.168], [-0.492, 2.708, 13.894], [1.51, 3.71, 15.412], [-0.464, 0.357, 15.424], [-2.448, 3.712, 15.43], [-0.465, 5.062, 16.868], [1.633, 1.37, 16.88], [3.693, 4.98, 16.886], [3.706, 2.589, 18.537], [1.618, 6.2, 18.536], [-0.465, 2.603, 18.56], [-2.54, 3.789, 20.228], [5.791, 3.807, 20.23], [1.61, 3.788, 20.228], [3.7, 4.996, 21.88], [-0.467, 5.004, 21.879], [1.623, 1.384, 21.88], [3.705, 2.589, 23.556], [-0.466, 2.589, 23.559], [1.619, 6.2, 23.556], [-2.552, 3.792, 25.207], [5.788, 3.794, 25.207], [1.617, 3.792, 25.207], [3.704, 4.994, 26.887], [-0.466, 4.995, 26.887], [1.619, 1.383, 26.886]]}, "structure_relaxed_in_r2scan": {"lattice_angstrom": [[6.256, 3.612, 0.0], [-6.256, 3.612, 0.0], [1.611, 1.366, 43.03]], "species": ["As", "As", "As", "Y", "Y", "Y", "S", "S", "S", "Cd", "Cd", "Cd", "S", "S", "S", "Cd", "Cd", "Cd", "S", "S", "S", "Cd", "Cd", "Cd", "S", "S", "S", "Cd", "Cd", "Cd", "S", "S", "S", "Cd", "Cd", "Cd", "S", "S", "S", "Cd", "Cd", "Cd", "S", "S", "S", "Cd", "Cd", "Cd", "S", "Y", "S", "S", "S", "Y", "Y", "Y", "As", "As", "As", "Y", "Y", "Y", "As", "As", "As", "Y", "Y", "Y", "As", "As", "As", "Y", "Y", "Y"], "cartesian_positions_angstrom": [[0.009, 4.823, -14.478], [-2.076, 1.212, -14.477], [-4.161, 4.823, -14.478], [-2.076, 6.027, -12.767], [2.095, 6.027, -12.767], [0.009, 2.415, -12.767], [-6.246, 3.617, -11.433], [2.094, 3.617, -11.433], [-2.076, 3.617, -11.433], [0.004, 7.227, -8.872], [2.089, 3.615, -8.872], [-2.082, 3.615, -8.872], [-4.167, 4.82, -8.057], [4.174, 4.82, -8.057], [0.004, 4.82, -8.057], [-4.17, 4.816, -5.5], [-2.085, 1.204, -5.5], [0.0, 4.816, -5.5], [-2.085, 3.612, -4.666], [0.0, 0.0, -4.666], [2.085, 3.612, -4.666], [-2.085, 3.612, -2.112], [0.0, 0.0, -2.112], [2.085, 3.612, -2.112], [-4.17, 4.816, -1.277], [-2.085, 1.204, -1.277], [0.0, 4.816, -1.277], [-4.17, 4.816, 1.277], [-2.085, 1.204, 1.277], [0.0, 4.816, 1.277], [-2.085, 3.612, 2.112], [0.0, 0.0, 2.112], [2.085, 3.612, 2.112], [-2.085, 3.612, 4.666], [0.0, 0.0, 4.666], [2.085, 3.612, 4.666], [-4.17, 4.816, 5.5], [-2.085, 1.204, 5.5], [0.0, 4.816, 5.5], [4.134, 4.716, 8.037], [0.058, 4.785, 8.059], [2.018, 1.233, 8.083], [-2.094, 3.588, 8.672], [-0.013, 7.185, 8.941], [2.081, 3.614, 9.058], [-2.186, 3.087, 11.154], [1.847, 5.136, 11.297], [-0.256, 0.575, 11.514], [-0.48, 4.687, 12.217], [-0.472, 2.698, 13.873], [1.52, 3.696, 15.43], [-0.466, 0.329, 15.442], [-2.448, 3.699, 15.454], [-0.466, 5.059, 16.843], [1.642, 1.349, 16.863], [3.688, 4.964, 16.866], [3.707, 2.575, 18.538], [1.619, 6.185, 18.538], [-0.463, 2.591, 18.557], [-2.535, 3.776, 20.216], [5.791, 3.802, 20.22], [1.606, 3.776, 20.215], [3.702, 4.986, 21.878], [-0.465, 4.995, 21.88], [1.625, 1.374, 21.878], [3.706, 2.581, 23.553], [-0.465, 2.582, 23.558], [1.62, 6.192, 23.553], [-2.55, 3.783, 25.214], [5.79, 3.785, 25.216], [1.62, 3.783, 25.214], [3.705, 4.988, 26.894], [-0.465, 4.989, 26.894], [1.62, 1.376, 26.894]]}}], "notes_on_the_results": {"notes": ["in cell 1 the two interfaces together are rich in the semiconductor's anions, as the search could choose among a face's endings and add atoms; a real contact with fewer to draw on could have another barrier", "in its cell the two crystals have mixed, so the interface isn't abrupt: the barrier there is that of the mixed layer found, and not of the contact's own crystal and face, and the interface energy includes the heat of that reaction, as far as this thin cell and short search let it go", "the search could add or remove atoms at the chemical potentials given, as if from a reservoir, and the interface energy includes what that gained; had the two crystals been their only source, with pure elements left over, the same cells would give 0.58 J/m², or less if those elements reacted in turn", "the calculated gap is 0.2 to 0.4 eV narrower than the measured one"]}, "run_times": ["structure search with the learned potential PET-MAD (74 atoms): 555 s on 16 vCPUs (AMD EPYC).", "r²SCAN relaxation in our DFT code (74 atoms): 41 s on 16 vCPUs (AMD EPYC).", "r²SCAN single point in our DFT code (74 atoms): 123 s on 16 vCPUs (AMD EPYC)."]}